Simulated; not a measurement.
{"formula": "Nb2CAs", "space_group": "P6_3/mmc", "property": "the elastic constants, and the bulk, shear and Young's moduli", "method": {"name": "small strains, starting from the crystal as relaxed in revPBE+D3", "program": "our DFT code", "run_in": "revPBE+D3", "as_run": ["Our DFT code strained the relaxed crystal, in revPBE+D3."], "in_general": "The cell is strained slightly along each independent direction, its atoms are relaxed, and the elastic constants are read from the stresses, in the ground state's own method and magnetic order. The moduli are Hill's means for a dense polycrystal at 0 K. They say how a perfect crystal gives at first, and nothing of when it yields or breaks. Our DFT code, VASP or ABINIT gives the forces and stresses, and our own scripts fit the constants to them. Outside our DFT code they also relax the atoms, and they correct VASP's stress for its cutoff."}, "notes": ["Our DFT code strained the relaxed crystal, in revPBE+D3."], "values": {"bulk_modulus_in_GPa": 229, "shear_modulus_in_GPa": 135, "Young's_modulus_in_GPa": 339}, "structure": {"cell": {"a": 3.272, "c": 11.866}, "sites": [["Nb", "4f", "1/3", "2/3", 0.5952], ["C", "2a", 0, 0, 0], ["As", "2c", "1/3", "2/3", 0.25]], "relaxed_in": "revPBE+D3", "starting_structure": "a calculated one from the Materials Project"}, "notes_on_the_results": {"notes": ["Elastic constants in GPa (atoms relaxed under strains of about 2%, x along a and y in the plane of a and b): C₁₁ = 362, C₁₂ = 116, C₁₃ = 189, C₃₃ = 368, C₄₄ = 199.", "A polycrystal, by Hill's mean: bulk modulus 229 GPa, shear modulus 135 GPa, Young's modulus 339 GPa, Poisson's ratio 0.25."]}, "run_times": {"this_calculation": ["Our DFT code, revPBE+D3 relaxation in a fixed cell for the elastic constants, 4 runs (8 atoms, 2,646 k-points): from 9 s (3 steps) to 43 s (5 steps) on 16 vCPUs, summing to 1.7 min."]}}